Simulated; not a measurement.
{"formula": "BaMg2Sb2", "space_group": "P-3m1", "property": "point defect", "of": {"defect": "Mg on Ba's site"}, "method": {"name": "DD-RSH-CAM supercell at one k-point, with the atoms held where r²SCAN+rVV10 left them after a search in PBEsol, and corrected for its size", "program": "VASP 6.6.1, with our DFT code for the band gap and the permittivities, and pydefect 0.10.1 for the correction"}, "notes": ["Charges from +2 to −2 were calculated, in a supercell of 50 atoms whose images lie 11.6 Å apart. There, at one mean-value k-point, away from Γ, VASP relaxed 16 defect structures with PBEsol, and then, with r²SCAN+rVV10, the best at each charge that the defect held. A relaxation stops, often at its first step in the second functional, once it is predicted to gain under 4 meV more in the first or 8 meV in the second, and that gain is counted. One that runs out of steps may have up to 50 meV left. The size correction (after Kumagai and Oba) uses a static permittivity of 13.7 to 15.5 by axis.", "An electron that might trap itself beside it wasn't sought. Only the nearest neighbours are listed, so longer bonds may be left out.", "The remaining notes are on the crystal's structure and ground state.", "Without spin–orbit coupling, a narrow gap in r²SCAN+rVV10 of a compound of Sb, Te, Hg or Tl can be too wide as well as too narrow.", "With spin–orbit coupling a gap in r²SCAN+rVV10 is usually too narrow, so it needn't be nearer the real one than the gap without."], "caution": "The crystal's structure or ground state is in some doubt; see the notes after the results.", "structure": {"cell": {"a": 4.773, "c": 8.145}, "sites": [["Ba", "1a", 0, 0, 0], ["Mg", "2d", "1/3", "2/3", 0.3764], ["Sb", "2d", "1/3", "2/3", 0.7316]], "relaxed_in": "r²SCAN+rVV10", "starting_structure": "a measured one from the Crystallography Open Database"}, "values": {"host_band_gap_eV": 1.46, "stable_charges": [0], "transition_levels": []}, "ground_state": {"method": "r²SCAN+rVV10", "program": "our DFT code", "energy_above_hull_meV_per_atom": 0, "magnetic_order": "none"}, "notes_on_the_results": {"notes": ["VASP then ran DD-RSH-CAM on one of the defect's structures and on the perfect cell, with the atoms held. Those are the states that were stable in r²SCAN or might become so, and the hybrid hasn't tested any other charge. The valence-band top is the perfect cell's highest level, moved by r²SCAN's step from its k-point to the true top, and the gap of 1.5 eV is DD-RSH-CAM's by our DFT code. These values leave out spin–orbit coupling, which narrows the ground state's gap by 0.21 eV. DD-RSH-CAM's share of exact exchange falls from 100% at short range to 11% at long range, which is the inverse of the crystal's electronic permittivity, and is half way between at 0.4 Å.", "The defect is neutral at every Fermi level, with no level found in the gap. No positive state was found to be stable in the gap. No negative state was found to be stable in the gap.", "Counting from the valence-band top, the study from r²SCAN+rVV10's energies, in HSE06's gap of 1.4 eV, has no level in the gap.", "At a charge of 0, it has 6 Sb at 3.35 to 3.41 Å and 6 Mg at 4.10 to 4.15 Å, where Ba had 6 Sb at 3.52 Å and 6 Mg at 4.12 Å.", "The remaining notes are on the crystal's structure and ground state.", "Learned potentials relaxed some other structures of this formula and put them higher, and DFT didn't calculate them, so one may still be lower."], "on_the_method": {"known_error": "This sort of defect wasn't checked systematically, but donors' levels deeper than 0.1 eV were 0.4 eV from measured ones on average, and anion vacancies' 0.2 eV."}}, "run_times": {"this_property": ["Our DFT code, r²SCAN DFPT permittivity and Born charges with their ground state (5 atoms, 144 k-points, 726-point k-mesh for the density and further k-points of its own for the field's response): 1.8 min on 4 vCPUs (AMD EPYC).", "Our DFT code, RPA@r²SCAN dielectric matrix at one q-point with its ground state (5 atoms, 4 k-points, 670 empty bands, 150 eV screening cutoff): 7 s on 16 vCPUs (AMD EPYC).", "Our DFT code, DD-RSH-CAM single point (5 atoms, 144 k-points): 36 s on 16 vCPUs (AMD EPYC).", "Our DFT code, DD-RSH-CAM's screened stand-in single point with band energies (5 atoms, 144 k-points, bands at 2 k-points): 62 s on 16 vCPUs (AMD EPYC).", "Our DFT code, r²SCAN single point, 2 runs (5 atoms): 6 s (75 k-points) and 9 s (288 k-points) on 4 vCPUs.", "Our DFT code, r²SCAN single point with band energies, 3 runs (5 atoms, 75 k-points): from 7 s (bands at 18 k-points) to 12 s (bands at 68 k-points) on 4 vCPUs (AMD EPYC), summing to 30 s.", "Our DFT code, HSE06 single point with band energies (5 atoms, 144 k-points, bands at 2 k-points): 50 s on 16 vCPUs (AMD EPYC).", "Our DFT code, r²SCAN single point with band energies (5 atoms, 144 k-points, bands at 4 k-points): 7 s on 4 vCPUs (AMD EPYC).", "Our DFT code, r²SCAN DFPT Γ-point phonons, permittivity and Born charges with their ground state (5 atoms, 144 k-points, 405-point k-mesh for the density and further k-points of its own for the field's response): 33 s on 16 vCPUs (AMD EPYC).", "pydefect, finite-size charge corrections, 14 runs: 2 to 3 s each on 4 vCPUs, summing to 30 s.", "Its runs, timed or not, include those on the perfect crystal, and the semilocal search for the defect's structures."]}}